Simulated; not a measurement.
{"formula": "Sr2SnS4", "space_group": "Cmmm", "property": "refractive index and optical absorption", "method": {"name": "r²SCAN+rVV10 by independent particles, moved to HSE06's gap, without excitons, local fields, phonons or spin–orbit coupling", "program": "dft", "known_error": "In our tests on 54 crystals with direct gaps over 1.2 eV, it missed the refractive index measured below the gap by 3% on average, while Abbe numbers were about a quarter too high, and absorption near the edge was often only half the measured."}, "notes": ["The onsets share the error of HSE06's gap. In our tests on 150 semiconductors to which it gave 1 to 4 eV, HSE06 missed the measured gap by 0.3 eV on average, and was up to about 1 eV too narrow in ionic ones.", "The remaining notes are on the crystal's structure and ground state.", "The gap in r²SCAN+rVV10 is typically 20 to 30% too narrow, by our tests."], "caution": "Some of these results are doubtful; see the notes after them.", "structure": {"cell": {"a": 8.663, "b": 11.729, "c": 3.95}, "sites": [["Sr", "4e", 0.25, 0.25, 0], ["Sn", "2c", 0.5, 0, 0.5], ["S", "4g", 0.2971, 0, 0], ["S", "4j", 0, 0.2796, 0.5]], "relaxed_in": "r²SCAN+rVV10", "starting_structure": "a calculated one from the Alexandria database"}, "values": {"refractive_index_at_long_wavelengths": 2.2, "electronic_permittivity": 4.83, "refractive_index_at_589_nm": 2.39, "refractive_index_at_589_nm_by_polarisation": {"along a": 2.35, "along b": 2.4, "along c": 2.41}, "birefringence_at_long_wavelengths": 0.098, "birefringence_at_589_nm": 0.063, "abbe_number": null, "onset_of_direct_absorption_at_1_per_μm_eV": 2.15, "onset_above_band_gap_eV": 0.31, "onset_of_direct_absorption_at_10_per_μm_eV": 3.31, "direct_absorption_at_589_nm_per_μm": 0.71, "efficiency_of_an_ideal_solar_cell_0.5_μm_thick_by_direct_absorption_percent": 18.1}, "ground_state": {"method": "r²SCAN+rVV10", "program": "dft", "energy_above_hull_meV_per_atom": 83, "magnetic_order": "none"}, "notes_on_the_results": {"notes": ["Every transition is moved up by 0.63 eV, which makes the least direct gap 1.84 eV, as in HSE06. That is also its band gap.", "The transition across r²SCAN+rVV10's least direct gap, at Γ, is weak: its Kane energy 2|p|²/m is 0.25 eV, as a mean over polarisations (0.00 along a, 0.00 along b and 0.74 along c). The first transition at that point whose mean Kane energy is 1 eV or more lies 2.07 eV higher.", "Direct absorption that is under 1 per μm, but can still matter in a thick piece, begins at the least direct gap of 1.84 eV.", "Some polarisation reaches 1 per μm at 2.02 eV, and at 2.19 eV all of them do, a spread of 0.16 eV. By axis, it is first reached at 2.19 eV along a, 2.11 eV along b and 2.02 eV along c.", "Up to 9 eV, the mean ε₂, smoothed by 0.1 eV, has peaks of 1.8 at 3.5 eV, 7.4 at 6.0 eV, 7.0 at 6.6 eV and 8.3 at 7.6 eV.", "Light of 589 nm lies above the direct gap, so the index there is the real part of a complex one, which we haven't tested and which can change fast with the wavelength. The mean index rises by 0.0802 from 656 to 486 nm, for an Abbe number of 17.3, which doesn't count, since the crystal absorbs at or near those wavelengths.", "Sunlight (AM1.5G) offers 18.7 mA/cm² above the band gap of 1.84 eV, of which a film 500 nm thick on a mirror, with no reflection at its front, absorbs 12.9. With only the radiative loss of a perfect absorber with that gap, a film's efficiency would be 18.1%.", "The remaining notes are on the crystal's structure and ground state.", "Another structure of this formula, a measured one (COD 1536641) in space group Ama2, lies 63 meV per atom below the crystal."]}, "run_times": {"this_property": ["HSE06 single point with band energies (7 atoms, 105 k-points, bands at 5 k-points): 10 s on 16 vCPUs (AMD EPYC).", "r²SCAN+rVV10 single point with independent-particle optics (7 atoms, 105 k-points, 76 bands, k·p interpolation between the k-points): 56 s on 4 vCPUs (Intel Xeon).", "r²SCAN+rVV10 single point with independent-particle optics (7 atoms, 105 k-points, 1 k-point for the optics, 22 empty bands): 26 s on 4 vCPUs (Intel Xeon).", "Together these used 8.1 vCPU-minutes."]}}